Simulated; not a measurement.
{"formula": "Cu2CdSnSe2S2", "space_group": "Fmm2", "property": "spin–orbit splittings at the band edges", "method": {"name": "r²SCAN with spin–orbit coupling", "program": "dft", "known_error": "In our tests on 11 semiconductors with no atom heavier than tellurium, r²SCAN's split-off energies were typically 5% under the measured ones (in Carrier and Wei, arXiv:cond-mat/0403409), while its gaps are usually too narrow, and its spin splittings have had only one test against measurement (Sakano et al., arXiv:1205.3005)."}, "notes": ["The bands, and so the gap, were made self-consistent with spin–orbit coupling, with no atom moved.", "Coordinates of k are in the reciprocal axes of the conventional cell.", "The remaining notes are on the crystal's structure and ground state.", "The ground state's two gaps alone don't show whether spin–orbit coupling has inverted the bands.", "r²SCAN puts Cu's and Ag's filled d levels too high, so such a compound's gap is typically 0.6 to 1.1 eV too narrow, and can close."], "caution": "Some of these results are doubtful; see the notes after them.", "values": {"r²SCAN_gap_without_the_coupling_eV": 0.19, "r²SCAN_gap_with_the_coupling_eV": 0.17, "valence_top_at": "near k = (0, 0.03, 0)", "conduction_bottom_at": "near k = (0.01, 0, 0)", "valence_spin_splitting_meV": 38, "valence_spin_splitting_coefficient_α_eV_Å": 1.1, "conduction_spin_splitting_meV": 9, "conduction_spin_splitting_coefficient_α_eV_Å": 0.74}, "structure": {"cell": {"a": 8.077, "b": 8.073, "c": 11.194}, "sites": [["Cu", "8b", 0.25, 0.25, 0], ["Cd", "4a", 0, 0, 0.2284], ["Sn", "4a", 0, 0, 0.7347], ["Se", "8d", 0.2465, 0, 0.8779], ["S", "8c", 0, 0.2393, 0.598]], "relaxed_in": "r²SCAN", "starting_structure": "a calculated one from the Open Quantum Materials Database"}, "ground_state": {"method": "r²SCAN", "program": "dft", "energy_above_hull_meV_per_atom": 20, "magnetic_order": "none"}, "notes_on_the_results": {"notes": ["r²SCAN's gap with the coupling, 0.17 eV, is well under HSE06's with spin–orbit coupling, 0.82, which can make the spin splittings many times too large.", "Without the coupling, the valence edge at Γ has three levels within 92 meV. With it, the second pair of levels there lies 57 meV lower than the first, and the third 104 meV lower. The closest fit to one threefold level has a split-off energy of 44 meV, with the reverse of the coupling's sign in p orbitals. That doesn't count as a value, since unrelated levels can fit so small an energy by chance.", "Without the coupling, the conduction edge isn't a threefold level that lies clear of the other bands, so it gets no split-off energy.", "Spins at the valence edge: the band's two branches lie 38 meV apart. The edge lies 0.022 Å⁻¹ from Γ, where time reversal makes them meet, and 13 meV higher than the band there. Near Γ they part by 2αk, with a linear coefficient α of 1.10 eV Å along [0 1 0], 0.40 along [1 0 0], and next to nothing at right angles to both. The spins keep mostly to one axis, along [1 0 0]. Their component along it makes up 90% of their squared length, with each direction of k weighted by its splitting squared.", "Spins at the conduction edge: the band's two branches lie 8.9 meV apart. The edge lies 0.006 Å⁻¹ from Γ, where time reversal makes them meet, and 2.5 meV lower than the band there. Near Γ they part by 2αk, with a linear coefficient α of 0.74 eV Å along [1 0 0], 0.58 along [0 1 0], and next to nothing at right angles to both. The spins circle round the point at right angles to k, in Rashba's pattern. Their component along any one axis makes up at most 62% of their squared length, with each direction of k weighted by its splitting squared."]}, "run_times": {"this_property": ["r²SCAN+SOC single point with band energies (8 atoms, 75 k-points, with a search for the band edges): 94 s on 16 vCPUs (AMD EPYC)."]}}